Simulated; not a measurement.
{"formula": "Ca5Al2Sn", "space_group": "I4/mcm", "property": "Bader charges", "method": {"name": "r²SCAN, with Bader's analysis of the density", "program": "our DFT code", "known_error": "In our tests on over 100 crystals, our DFT code's and VASP's mean charges of an element differed by 0.01 e in the median, and by about 0.3 e at most, in perchlorates, where our DFT code's match a calculation with all the electrons."}, "notes": ["A Bader charge is not an oxidation state: in a salt it's usually smaller, and in an alloy it also counts how the atoms share the space.", "Our own script averages the atoms' charges, and gives any maximum of the density on a bond between two like atoms of a non-metal or metalloid to those atoms.", "Electrons between the atoms, as in an electride, count as an atom's unless the density has a maximum there.", "The values leave out spin–orbit coupling."], "structure": {"cell": {"a": 8.193, "c": 14.888}, "sites": [["Ca", "4c", 0, 0, 0], ["Ca", "16l", 0.1789, 0.6789, 0.1407], ["Al", "8h", 0.3892, 0.8892, 0], ["Sn", "4a", 0, 0, 0.25]], "relaxed_in": "r²SCAN", "starting_structure": "a calculated one from the Alexandria database"}, "values": {"mean_charges_e": {"Ca": 1.29, "Al": -1.89, "Sn": -2.69}, "mean_basin_volumes_Å3": {"Ca": 17.7, "Al": 46.3, "Sn": 68.8}}, "ground_state": {"method": "r²SCAN", "program": "our DFT code", "energy_above_hull_meV_per_atom": 38, "magnetic_order": "none"}, "run_times": {"this_property": ["Our DFT code, r²SCAN single point with Bader charges (16 atoms, 200 k-points): 12 s on 16 vCPUs (AMD EPYC)."]}}